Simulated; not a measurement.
{"material": "amorphous ZrO₂", "defect": "La in place of Zr", "method": "These results are calculated by density functional theory, in the hybrid HSE06 unless a key names another functional. The film is modelled by 6 periodic cells, with no surface, which were chosen from 12 for a low energy and a wide gap. First the learned potential PET-MAD-S 1.6 quenched them from the melt at about 70 K/ps, with springs to keep hot anions from pairing. r²SCAN then aged each by keeping whichever of over 100 local disturbances lowered it, and r²SCAN+rVV10 relaxed it to zero stress. Plain r²SCAN then relaxed its atoms once more. Each site is a random Zr atom of a cell. The film only relaxes about the defect, and isn't melted or annealed with it, so an impurity that was there during growth may be bonded otherwise. Our plane-wave PAW DFT code relaxed each charge at fixed volume and spin, first in r²SCAN (500 eV) from distorted starts and from the neighbouring charges' structures, and then in HSE06 (450 eV) from the best of those, at Γ. Spin–orbit coupling and zero-point motion are left out. Charged cells have Kumagai and Oba's correction, and vertical levels that of Gake et al., both in our own code, with the film's dielectric constants from perturbation theory in r²SCAN, at Γ in one to three of its cells.", "known_error": "In our tests, mostly on vacancies, H and main-group guests in oxides and nitrides, a site's thermodynamic level in HSE06 moved by 0.05 eV in VASP at the same structures (root mean square), by 0.2 in a cell four times as large, and by 0.2 with 60% more starts, which moved a mean of six sites by 0.1. Most hardly moved, and a few by 1 eV or more. Those starts moved HSE06's vertical levels by 0.4 eV, and formation energies in both HSE06 and r²SCAN by 0.2, apart from two sites in Si₃N₄. Where we compared them, HSE06's gaps of such cells lay from about 1.5 eV under measured ones (SiO₂ and AlN) to about 1 over (Nb₂O₅), so whether a level near an edge is in a real film's gap isn't settled.", "check_against_measurements": "In HSE06, eleven vertical levels in amorphous oxides were 0.9 eV from measured absorption, photoemission and detrapping energies (root mean square), which misses our bar of 0.6, though an absorption also has the attraction that these leave out. The error in a change was 1.2 eV, against 2.1 for predicting none. HSE06's thermodynamic levels in two silicate glasses failed against redox potentials in melts: under 80% of pairs were in order, and changes were worse than predicting none. A melt compensates each charge and these cells don't, and the errors follow the defect's charge, by about 1 eV for each unit.", "definitions": "A level is the Fermi level at which two relaxed charges are equal in energy, whatever barrier lies between them. A vertical level keeps the atoms of its first charge, and has no attraction between electron and hole. Each method's edges are its own highest filled and lowest empty levels of the same cell with nothing added. They can be tail states, and they and the film's own traps can lie on the miscoordinated atoms that a fast quench leaves. U is the level at which a charge gains an electron less that at which it loses one. It is given only at sites where every carrier is on or beside the defect, and the spin on the La changes in both steps with no bond between anions made or broken, so its mean needn't be the difference of the mean levels. A carrier counts as spread if under about half of it lies in a sphere of 15 atoms' volume. So small a cell can't hold a shallow, hydrogen-like state. A state with no unpaired electron is spin-restricted. Each method has its own state of each charge, which is the lowest that it found, except that one with a spread carrier has to be 0.7 eV lower to count, and one with a carrier trapped elsewhere 0.5 eV. Charges that weren't tried can be lower, as the film itself can trap further carriers. A bond is any contact within 0.45 Å of the covalent radii's sum that no third atom bridges at over 80°. Formation energies have the Fermi level at the method's own valence edge, and exchange atoms with double hcp La and ω-Zr. They leave out what the glass itself gained, where undoing the defect shows a gain. If the La held all the change, its formal valence would be the charge plus 4. An atom's spin or share is that in its Voronoi cell.", "charges_tried": ["0", "−1"], "site": "4 of 6", "place_angstrom": [10.69, 7.28, 1.55], "bonds_of_the_Zr_that_was_there_in_r2scan": "O at 2.01, O at 2.01, O at 2.07, O at 2.20, O at 2.21, O at 2.22, O at 2.48 Å", "the_host_cells_atoms_by_number_of_bonds_in_r2scan": {"O": {"2": 1, "3": 39, "4": 31, "5": 1}, "Zr": {"5": 1, "6": 10, "7": 18, "8": 6, "9": 1}}, "structure_before_relaxing_made_from_the_r2scan_host": {"lattice_angstrom": [[11.041, -0.107, 0.122], [-0.105, 10.782, 0.028], [0.122, 0.026, 10.953]], "positions_angstrom": {"O1": [5.51, 8.08, 8.32], "O2": [8.86, 9.59, 6.84], "O3": [7.61, 2.28, 3.08], "O4": [1.16, 2.98, 8.62], "O5": [11.15, 0.5, 3.02], "O6": [10.38, 8.75, 3.16], "O7": [1.52, 3.02, 2.98], "O8": [6.47, 6.99, 5.69], "O9": [3.62, 4.67, 4.07], "O10": [1.68, 5.75, 6.64], "O11": [10.13, 2.62, 3.97], "O12": [0.01, 10.02, 5.31], "O13": [8.97, 2.96, 6.81], "O14": [3.44, 6.19, 1.74], "O15": [5.95, 10.81, 1.0], "O16": [10.96, 1.45, 0.61], "O17": [1.36, 7.7, 2.43], "O18": [6.65, 10.37, 7.87], "O19": [3.98, 9.47, 10.57], "O20": [6.3, 4.5, 7.44], "O21": [0.98, 7.93, 10.6], "O22": [0.72, 5.46, 1.34], "O23": [4.55, 5.43, 10.55], "O24": [4.47, 9.23, 6.11], "O25": [5.47, 8.26, 1.84], "O26": [9.02, 11.32, 9.09], "O27": [6.74, 1.75, 6.03], "O28": [7.2, 5.17, 1.77], "O29": [3.93, 6.95, 5.13], "O30": [5.68, 6.32, 3.46], "O31": [2.52, 0.99, 10.52], "O32": [7.64, -1.32, 10.39], "O33": [5.76, 2.84, 0.75], "O34": [9.82, 8.29, 8.94], "O35": [1.56, 7.88, 5.03], "O36": [2.75, 9.08, 8.3], "O37": [1.91, 10.08, 1.52], "O38": [4.08, 3.5, 6.29], "O39": [7.22, 4.72, 9.86], "O40": [0.88, 5.55, 4.19], "O41": [8.94, 8.22, 0.98], "O42": [7.56, 8.13, 3.37], "O43": [6.88, 9.59, 5.28], "O44": [6.84, 4.45, 4.73], "O45": [9.06, 0.79, 5.12], "O46": [0.67, 7.89, 7.31], "O47": [8.34, 10.53, 2.71], "O48": [5.5, -0.41, 3.36], "O49": [9.83, 6.15, 10.54], "O50": [5.21, 0.97, 9.47], "O51": [3.99, 3.34, 8.91], "O52": [4.86, 1.91, 4.15], "O53": [9.47, 3.35, 9.7], "O54": [9.57, 6.08, 2.7], "O55": [1.84, 5.56, 9.3], "O56": [7.26, 2.23, 8.6], "O57": [9.19, 7.46, 5.36], "O58": [6.47, 7.07, 10.67], "O59": [8.13, 1.59, 0.54], "O60": [2.18, 0.72, 4.27], "O61": [10.13, 5.5, 7.65], "O62": [3.83, 1.21, 1.72], "O63": [4.37, 0.84, 7.04], "O64": [9.39, 4.86, 4.84], "O65": [3.43, 8.74, 3.34], "O66": [2.5, 3.34, 0.59], "O67": [1.54, 2.87, 5.88], "O68": [10.7, 0.94, 7.19], "O69": [9.55, 3.51, 1.63], "O70": [7.68, 6.7, 8.24], "O71": [0.52, 10.59, 9.18], "O72": [4.08, 5.98, 7.49], "Zr73": [10.72, 9.62, 7.65], "Zr74": [2.8, 7.58, 6.77], "Zr75": [7.3, 9.25, 1.59], "Zr76": [3.0, 2.78, 4.47], "Zr77": [8.45, 4.33, 8.25], "Zr78": [0.15, 6.69, 9.0], "Zr79": [5.44, 2.51, 7.7], "Zr80": [7.26, 0.61, 10.04], "Zr81": [8.38, 7.53, 10.12], "Zr82": [1.66, 1.44, 1.62], "Zr83": [7.89, 3.7, 0.48], "Zr84": [10.78, 4.38, 3.03], "Zr85": [10.85, 1.71, 9.5], "Zr86": [5.32, 11.05, 5.41], "Zr87": [4.04, 9.83, 1.67], "Zr88": [5.87, 1.57, 2.38], "Zr89": [5.1, 5.24, 5.52], "Zr90": [5.41, 8.26, 4.19], "Zr91": [10.85, 6.29, 5.84], "Zr92": [1.23, 9.45, 3.61], "Zr93": [1.96, 9.71, 10.28], "Zr94": [7.88, 6.15, 3.91], "Zr95": [2.4, 4.1, 7.58], "Zr96": [9.0, 9.47, 4.52], "Zr97": [2.4, 5.25, 0.23], "Zr98": [5.48, 6.19, 1.32], "Zr99": [2.59, 6.54, 3.58], "Zr100": [8.26, 3.01, 4.91], "Zr101": [0.26, 1.38, 5.06], "Zr102": [9.49, 1.45, 2.2], "Zr103": [7.15, 8.35, 7.05], "Zr104": [4.1, 2.28, 10.67], "Zr105": [8.44, 0.9, 7.16], "Zr106": [4.62, 9.93, 8.41], "Zr107": [5.67, 6.0, 8.92], "La108": [10.69, 7.28, 1.55]}}, "gap_in_hse06_ev": 4.98, "gap_in_r2scan_ev": 3.82, "levels": [{"charges": "0/−1", "above_valence_edge_in_hse06_ev": 1.24, "below_conduction_edge_in_hse06_ev": 3.74, "above_valence_edge_in_r2scan_ev": 0.55, "notes_on_hse06": ["Here the spin changes on the atoms beside the La, and hardly on the La itself."]}], "vertical_levels": [{"from_charge": "0", "to_charge": "−1", "above_valence_edge_in_hse06_ev": 2.91, "below_conduction_edge_in_hse06_ev": 2.06}, {"from_charge": "−1", "to_charge": "0", "above_valence_edge_in_hse06_ev": 0.05, "below_conduction_edge_in_hse06_ev": 4.93}], "states_in_hse06": [{"charge": "0", "unpaired_electrons": 1, "carriers": "on or beside the defect", "lowest_of_the_charges_tried_at_fermi_levels": "below 1.24 eV", "formation_energy_in_r2scan_ev": 3.38, "bonds_of_the_added_La": "O at 2.25, O at 2.32, O at 2.35, O at 2.38, O at 2.41, O at 2.44, O at 2.61 Å", "atoms_with_most_spin": [{"atom": "O65", "spin": 0.48, "from_the_added_atom_angstrom": 4.4, "bonds": "Zr at 2.12, Zr at 2.21, Zr at 2.37 Å"}, {"atom": "O17", "spin": 0.47, "from_the_added_atom_angstrom": 2.4, "bonds": "Zr at 2.05, Zr at 2.17, La at 2.38 Å"}], "other_minima": [{"uncorrected_energy_over_this_in_hse06_ev": 0.23, "unpaired_electrons": 1, "carriers": "some trapped elsewhere in the film"}], "unpaired_electrons_tried_in_either_method": [1], "starts": {"HSE06": 3, "r²SCAN": 10}, "largest_force_ev_per_angstrom": 0.021, "relaxed_positions_of_atoms_that_moved_over_0.15_angstrom": {"O1": [5.69, 8.07, 8.25], "O2": [8.84, 9.81, 6.62], "O6": [10.5, 8.77, 3.39], "O10": [1.58, 5.85, 6.9], "O14": [3.54, 6.06, 1.86], "O17": [1.8, 7.9, 2.51], "O21": [1.15, 7.95, 10.25], "O22": [0.96, 5.5, 1.62], "O34": [9.22, 8.42, 8.52], "O37": [1.89, 10.11, 1.38], "O40": [0.85, 5.49, 4.33], "O41": [8.66, 8.05, 1.0], "O46": [0.57, 8.01, 7.38], "O49": [9.91, 6.3, 10.32], "O55": [1.82, 5.35, 9.42], "O57": [9.11, 7.53, 5.5], "O60": [2.18, 0.69, 4.45], "O65": [3.38, 8.96, 3.38], "O70": [7.65, 6.48, 8.25], "Zr78": [0.33, 6.57, 8.87], "Zr92": [1.29, 9.57, 3.79], "Zr93": [2.04, 9.76, 10.11], "Zr99": [2.54, 6.36, 3.64], "Zr103": [7.45, 8.29, 7.08], "Zr106": [4.77, 9.88, 8.41], "La108": [10.8, 7.5, 1.44]}}, {"charge": "−1", "unpaired_electrons": 0, "lowest_of_the_charges_tried_at_fermi_levels": "above 1.24 eV", "formation_energy_in_r2scan_ev": 3.93, "correction_included_in_hse06_ev": -0.01, "bonds_of_the_added_La": "O at 2.23, O at 2.31, O at 2.31, O at 2.37, O at 2.43, O at 2.45, O at 2.62 Å", "unpaired_electrons_tried_in_either_method": [0], "starts": {"HSE06": 1, "r²SCAN": 7}, "largest_force_ev_per_angstrom": 0.039, "relaxed_positions_of_atoms_that_moved_over_0.15_angstrom": {"O6": [10.42, 8.81, 3.36], "O17": [1.49, 7.78, 2.52], "O21": [1.19, 7.88, 10.39], "O22": [0.8, 5.36, 1.43], "O28": [7.01, 4.98, 1.6], "O32": [7.77, -1.29, 10.48], "O33": [5.79, 2.71, 0.64], "O41": [8.38, 7.75, 1.11], "O42": [7.54, 8.21, 3.51], "O49": [9.78, 6.12, 10.38], "O54": [9.44, 5.94, 2.81], "O58": [6.34, 7.07, 10.54], "O64": [9.4, 4.86, 5.0], "O65": [3.5, 8.86, 3.39], "Zr94": [7.93, 6.22, 4.09]}}]}